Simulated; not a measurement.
{"property": "binding of a point defect to a dislocation", "host": "C", "host_structure": "diamond-cubic", "dislocation": "90° Shockley partial", "burgers_vector": "1/6⟨112⟩, 1.45 Å long", "line": "⟨110⟩", "glide_plane": "{111}", "form": "glide set, with the double-period reconstruction", "defect": "O in place of C", "series": ["Substitutes for C, and its vacancy, at the 90° Shockley partial (double period) in diamond, by defect", "O in place of C at the dislocations of diamond, by dislocation", "Substitutional O at the 90° Shockley partial (double period) in diamond-cubic elements, by host"], "definition": "The defect's energy in the perfect crystal less that at its best place found at the core, each over the same cell without it, so that a positive value means attraction. The defect is defined by the atoms added and removed, and may take any shape. The main value has the Fermi level at the middle of each method's own gap, and on each side the charge that HSE06 makes stable there, among those found. The cores' own bands keep their filling.", "cell": "A periodic cell of 576 atoms, 10.1 Å long along the line, has two straight dislocations of opposite sign, joined by a ribbon of intrinsic stacking fault. Each lies 12 Å from the nearest other, and the cell was strained to cancel its mean stress, except along the line. One dislocation takes the defect.", "method": "Plane-wave PAW DFT in our DFT code, at 0 K, with no vibrations or spin–orbit coupling. Every run has a cutoff of 330 eV (the middle of its fade, and below the program's default for many elements) and Gaussian smearing of 0.01 eV. r²SCAN relaxed the structures, at its own lattice. The values in HSE06 and a dielectric-dependent r²SCAN hybrid (17.3% exact exchange, which is 1/ε∞ in r²SCAN) are single points on those. Each supercell's energy follows our DFT code's search for lower electronic states, magnetic ones included. The reference is a perfect supercell of 576 atoms with the same length along the line. Forces are under 0.02 eV/Å, at the k-point (¼, ¼, ¼). Charged cells have Kumagai and Oba's correction, with r²SCAN's static permittivity (a mean of 5.8), and the two cells are aligned by the potential at the atoms farthest from the cores. A charge counts only where our own test finds its carriers bound to the defect, and not spread through the cell or along a core. A carrier that only a hybrid's own relaxation would trap is missed.", "search": "At the core the learned potential PET-MAD made 79 relaxations, from unlike sites and from random leaps. At each charge of the main search another learned potential relaxed 59 starts. DFT relaxed 17 structures: the lowest of those and some sites picked for their strain or bonding, and at other charges its own lowest. The perfect crystal was searched likewise, with 11 in DFT.", "known_errors": "This kind of calculation missed its small check against measurements. In Si, r²SCAN binds neutral O 44% and neutral B 90% more strongly than measured, and neutral Au 53% more weakly, though measurements average over sites. A weaker check of sites, mostly against images of nitride alloys, passed with 9 of 10: in eight cases in GaN, AlN and diamond (four from one experiment) r²SCAN puts the solute on the observed side of the core, as its size alone would, and in GaN it picks the dislocation that gathers more Al, but not the one that gathers more Mg. Binding energies in other hosts, and the charge levels, are unchecked. In 15 repeats, a cell with 1.8 times the atoms changed r²SCAN's binding by 0.025 eV (3%) on average, and by up to 0.08 eV (20%) for a charged dopant in GaAs. In 5, a longer line changed it by 0.016 eV (1%) on average. In 29 random cases, two searches from different seeds, one twice as wide and neither with exchanges of atoms, gave main values within 0.05 eV in 25. For a vacancy and an interstitial in SiC they differed by 0.6 and 0.7 eV (19 and 66%). In 6 cases the energy at some charge differed by over 0.1 eV, so the other charges and the levels are less sure. On 67 bindings in 14 semiconductors, r²SCAN in VASP differed by 0.024 eV (2%) on average, and at most by 0.18 eV (43%), for Cu in InP. That leaves out five in which VASP ended in another spin state, and those in which it gave no value. In 58 tests of r²SCAN, PBEsol and RPBE on small cells, these settings gave forces within 0.5% of those at 600 eV with the default cores.", "charge": {"at_the_core": 0, "in_the_perfect_crystal": 0}, "binding_energy_eV": {"r²SCAN": 3.19, "HSE06": 3.23, "dielectric-dependent r²SCAN hybrid": 3.13}, "agreement": "All find attraction. They span 0.10 eV, or 3% of their mean size.", "by_charge": {"+2": {"r²SCAN at the core": "3 C at 1.48–1.59 Å, 0.0 μB, but not stable while the clean core is neutral, so the core itself may hold these carriers", "r²SCAN in the perfect crystal": "4 C at 1.65–1.70 Å, 0.0 μB, and metastable, as freeing carriers to a band gains 0.11 eV"}, "+1": {"r²SCAN at the core": "3 C at 1.47–1.60 Å, 1.0 μB", "r²SCAN in the perfect crystal": "3 C at 1.54–1.55 Å, 1.0 μB", "binding_eV": {"r²SCAN": 2.37, "HSE06": 2.35}}, "0": {"r²SCAN at the core": "2 C at 1.39–1.40 Å, 0.0 μB", "r²SCAN in the perfect crystal": "2 C at 1.42 Å, 0.0 μB", "binding_eV": {"r²SCAN": 3.19, "HSE06": 3.23}}, "−1": {"r²SCAN at the core": "2 C at 1.38–1.39 Å, 1.0 μB", "r²SCAN in the perfect crystal": "2 C at 1.40 Å, 1.0 μB", "binding_eV": {"r²SCAN": 4.16, "HSE06": 4.21}}, "−2": {"r²SCAN at the core": "2 C at 1.38–1.39 Å, 0.0 μB, but not stable while the clean core is neutral, so the core itself may hold these carriers", "r²SCAN in the perfect crystal": "2 C at 1.37 Å, 0.0 μB, and metastable, as freeing carriers to a band gains 0.15 eV"}}, "charge_levels": {"about": "Transitions between the charges that count, in eV above the perfect crystal's valence edge, so with no shallow, hydrogen-like ones. HSE06 has only the charges that r²SCAN makes stable, or nearly so, in or near its gap, at the core or in the crystal. The core's are given only within the window in which the clean core stays neutral, as judged by the clean array's bands and by opening a bond to trap two carriers.", "r²SCAN": {"crystal's_gap": 4.38, "in_the_perfect_crystal": {"+1/0": 1.48, "0/−1": 3.55}, "window": [0.01, 3.88], "at_the_core": {"+1/0": 0.65, "0/−1": 2.57}, "binding_eV_with_the_Fermi_level_at_the_window's_ends": [2.37, 4.16]}, "HSE06": {"crystal's_gap": 5.29, "in_the_perfect_crystal": {"+2/+1": 0.3, "+1/0": 2.06, "0/−1": 4.11, "−1/−2": 5.13}, "window": [0.01, 4.81], "at_the_core": {"+1/0": 1.18, "0/−1": 3.13}, "binding_eV_with_the_Fermi_level_at_the_window's_ends": [2.06, 4.21]}}, "by_place": {"about": "r²SCAN's binding at each unlike place that it relaxed, with the charge 0 there and in the perfect crystal.", "columns": ["x from the core's middle (Å)", "y", "the clean site's volume (% over the crystal's)", "nearest atoms", "binding (eV)"], "rows": [[0.1, -0.8, 3.4, "2 C at 1.39–1.40 Å", 3.19], [0.0, -0.8, 2.6, "2 C at 1.39–1.40 Å", 3.02], [1.9, 1.8, 11.8, "2 C at 1.43 Å", 2.44], [-2.0, -0.7, 6.4, "3 C at 1.51–1.58 Å", 1.66], [5.5, -6.0, -0.3, "2 C at 1.42 Å", 0.04, "between the dislocations"], [-1.2, -2.9, -7.9, "3 C at 1.43–1.46 Å", -0.38]]}, "structures_in_r²SCAN": {"about": "Of the main states. Atoms are given in Å from the guest, with z along the line, and at the core y normal to {111}. The crystal's nearest neighbours are 1.54 Å apart. A Löwdin charge depends on its basis, and suits only a comparison of the two places.", "clean_core": {"period_ang": 5.03, "in_5.03_ang_of_line": {"rings_of_3_4_5_or_7_atoms": {"5": 4, "7": 8}, "atoms_without_their_four_usual_neighbours": {}}, "shortest_and_longest_bonds_ang": {"C–C": [1.48, 1.71]}, "least_and_greatest_bond_angle_deg": [94, 133]}, "at_the_core": {"ang_from_the_core's_middle": 0.8, "side": "the extra half-plane's (compressed)", "clean_site's_Voronoi_volume_percent_over_the_crystal's": 3.4, "clean_site's_neighbours": {"C": 4}, "electron's_potential_energy_at_the_clean_site_over_the_far_atoms'_eV": -0.08, "nearest_atoms": "2 C at 1.39–1.40 Å", "ang_off_its_site": 0.69, "host_atoms_that_moved_over_0.3_bonds": 0, "Lowdin_charge_e": -0.3, "moment_added_to_the_cell_muB": 0.0, "guest's_Hirshfeld_moment_muB": -0.02, "atoms": ["O 0.00 0.00 0.00", "C -0.47 0.68 -1.12", "C -0.03 -1.40 0.10", "C 0.31 0.79 1.78", "C 0.36 0.11 -2.15", "C -1.93 0.26 -1.16", "C 1.82 0.25 1.35", "C 1.85 0.13 -1.35", "C -1.44 -1.84 0.13", "C 0.69 -1.94 -1.12", "C 0.66 -1.83 1.41", "C -1.93 0.21 1.42", "C -0.13 2.25 -1.08", "C 2.40 0.78 0.04", "C -2.54 0.79 0.15", "C -2.09 -1.29 -1.14", "C 0.02 2.27 1.49", "C 0.03 -1.38 -2.35", "C 2.07 -1.36 -1.17", "C 2.03 -1.30 1.37"]}, "in_the_perfect_crystal": {"nearest_atoms": "2 C at 1.42 Å", "ang_off_its_site": 0.33, "host_atoms_that_moved_over_0.3_bonds": 0, "Lowdin_charge_e": -0.28, "moment_added_to_the_cell_muB": 0.0, "relaxation_volume_from_the_cell's_pressure_ang3": 4.3, "atoms": ["O 0.00 0.00 0.00", "C -1.36 -0.39 0.15", "C 0.82 -0.39 -1.10", "C 1.00 -0.41 1.72", "C 0.14 2.01 0.24", "C 0.12 0.18 -2.32", "C -1.33 -1.90 0.21", "C -2.07 0.18 -1.06", "C 0.86 -1.90 -1.05", "C -2.00 0.19 1.46", "C 2.27 0.19 -1.00", "C 0.88 -1.87 1.51", "C -0.59 2.28 -1.03", "C -0.60 -2.41 -1.05", "C -1.33 -0.33 -2.31"]}}, "run_times": ["r²SCAN relaxation of the host alone in the dipole's cell, with a search for lower electronic states, in our DFT code (576 atoms): 310 s on 8 vCPUs (AMD EPYC).", "a search of a defect's sites and shapes, with the learned potential PET-MAD, 2 runs (576 atoms): 381 to 383 s each on 16 vCPUs (AMD EPYC, Intel Xeon).", "r²SCAN relaxation of the defect in the dipole's cell, with a search for lower electronic states, in our DFT code, 17 runs (576 atoms): 362 to 1,747 s each on 8 vCPUs (AMD EPYC).", "relaxations with a learned potential, and not DFT, 10 runs (576 atoms): 8 to 25 s each on one shared H100.", "r²SCAN relaxation of the host after the guest has left, in the dipole's cell, with a search for lower electronic states, in our DFT code, 3 runs (576 atoms): 15 to 23 s each on one H100.", "HSE06 single point of the defect in the dipole's cell, with a search for lower electronic states, in our DFT code, 3 runs (576 atoms): 21 to 53 s each on one H200.", "HSE06 single point of the host alone in the dipole's cell, with a search for lower electronic states, in our DFT code (576 atoms): 22 s on one H200.", "HSE06 single point of the defect in the dipole's cell, with a search for lower electronic states, in our DFT code, 2 runs (576 atoms): 24 s each on one H100.", "r²SCAN relaxation of carriers that the clean core traps, in the dipole's cell, with a search for lower electronic states, in our DFT code, 2 runs (576 atoms): 314 to 429 s each on 8 vCPUs (AMD EPYC).", "dielectric-dependent r²SCAN hybrid single point of the defect in the dipole's cell, with a search for lower electronic states, in our DFT code (576 atoms): 45 s on one H100.", "dielectric-dependent r²SCAN hybrid single point of the host alone in the dipole's cell, with a search for lower electronic states, in our DFT code (576 atoms): 29 s on one H100.", "r²SCAN relaxation of the host alone in the perfect supercell, with a search for lower electronic states, in our DFT code (576 atoms): 261 s on 8 vCPUs (AMD EPYC).", "r²SCAN relaxation of the defect in the perfect supercell, with a search for lower electronic states, in our DFT code, 8 runs (576 atoms): 416 to 1,785 s each on 8 vCPUs (AMD EPYC).", "r²SCAN relaxation of the defect in the perfect supercell, with a search for lower electronic states, in our DFT code, 3 runs (576 atoms): 32 to 58 s each on one H100.", "HSE06 single point of the defect in the perfect supercell, with a search for lower electronic states, in our DFT code, 4 runs (576 atoms): 23 to 31 s each on one H100.", "HSE06 single point of the host alone in the perfect supercell, with a search for lower electronic states, in our DFT code (576 atoms): 25 s on one H200.", "HSE06 single point of the defect in the perfect supercell, with a search for lower electronic states, in our DFT code (576 atoms): 27 s on one H200.", "dielectric-dependent r²SCAN hybrid single point of the defect in the perfect supercell, with a search for lower electronic states, in our DFT code (576 atoms): 32 s on one H100.", "dielectric-dependent r²SCAN hybrid single point of the host alone in the perfect supercell, with a search for lower electronic states, in our DFT code (576 atoms): 42 s on one H200."]}